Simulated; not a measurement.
{"material": "amorphous SiO₂/largely crystalline HfO₂ with an oxide layer of 50% La and 50% Y", "family": "dipole layers between amorphous silica and largely crystalline hafnia", "design": {"dopant": "Y", "codopant": "La", "share": 50}, "added_cations_1e14_per_cm2": {"La": 3.63, "Y": 3.63}, "method": "Learned potentials made this structure. NEP89 quenched the two films, and PET-MAD relaxed them, and then, with every mass set to 25 u, melted the middle of the stack at 5000 K, held it at 3200 K for 4.5 ps, cooled it to 1400 K in 9 ps and then to 100 K, and relaxed it. r²SCAN at 500 eV (PAW, Γ point, dipole correction) then relaxed it for up to 12 steps, towards 0.12 eV/Å. Atoms tagged 0 stayed where the potentials put them, and those tagged 2 moved as one body. The undoped stacks' and crystalline oxides' values were calculated beforehand in the DFT code, with the same PAW files. A threshold shift is the vacuum step of a blank, which is the same stack with a layer of HfO₂, less this stack's.", "check_against_measurements": "This method missed its check: for six elements, differences between mean shifts were 0.32 V off, where 0.25 was allowed and predicting no change gives 0.44. That supports a large change's direction, and not its size. The other quantities are unchecked. Measured with Y alone, in other stacks: −0.14 V for 0.1 nm of its oxide, and −0.22 V for 0.7 nm (Zheng et al., IEEE Transactions on Electron Devices, 2022).", "limits": "There is no silicon channel, gate metal or fixed charge, and the layer was put at the interface by hand. The potentials have no explicit long-range electrostatics. PET-MAD's energies favour large dipoles more than r²SCAN's do, so it probably exaggerates differences between layers. The slab's free faces can set its gap. The melt's height is fixed by an assumed volume for each oxide, which the added thickness mostly repeats.", "note": "This is one small glass. Its step scatters from glass to glass by 0.6 to 1.2 V, depending on the layer, so only the mean of many is a prediction. A state's shares are as the DFT code divides it among the atoms, and another division would give other shares.", "zero_of_the_shifts": "The blank only adds HfO₂ to HfO₂, which should shift nothing, yet its vacuum step lies 0.26 ± 0.05 V from that of the stack with no layer, for an unknown cause. So the zero of these shifts is unsure by about that much, and those from the blank were mostly more negative than the measured ones.", "threshold_shift_of_all_cells_V": {"mean": -0.47, "standard_error": 0.073, "cells": 127, "mean_from_the_stack_with_no_layer": -0.209}, "r2SCAN": {"vacuum_step_hafnia_less_silica_eV": -1.426, "slab_gap_eV": 4.194, "highest_filled_state_shares": {"Si": 0.04, "O": 0.94, "Hf": 0.0, "Y": 0.02, "La": 0.0}, "lowest_empty_state_shares": {"Si": 0.0, "O": 0.41, "Hf": 0.52, "Y": 0.01, "La": 0.05}, "threshold_shift_V": -0.491, "largest_force_left_eV_per_angstrom": 0.065, "dopants": {"La": {"effective_coordination_number": 5.83, "oxygen_bond_angstrom": 2.451, "share_of_its_oxygens_on_Si": 0.55, "share_of_its_oxygens_on_Hf": 0.6}, "Y": {"effective_coordination_number": 5.66, "oxygen_bond_angstrom": 2.298, "share_of_its_oxygens_on_Si": 0.5, "share_of_its_oxygens_on_Hf": 0.5}}, "Si_O_Si_bridges": 40, "oxygens_on_one_Si": 16, "O_O_bonds": 0}, "structure_from_the_learned_potentials": {"cell_angstrom": [10.5, 10.5, 29.0], "elements": "Si Si O O Si O Si O O O O O Si O O O Si O O O O Si O O Si O O O O O Si O O O O O O Si O O Si O O O Si O O O O O O Si O Si O O O Si O Si Si O Si Si Si Si Si O Si O Si O O O O Hf O Hf O O Hf O O Hf Hf Hf O Hf Hf O Hf O O O O O O O O Hf Hf O O O Hf Hf O Hf O O O O O Hf O O Hf Hf O O O Hf O O O O O Hf O O O Hf Hf O O O O Hf Hf Hf O O O O O O O Y O La O O O Y La O La O O La O O Y Y", "tags": "11101100101010010100111100111001100011101110011100100000011110100000011022212222111112112111122221212221221222112112221111211121112221221121212111111111111111111111", "positions_angstrom": [[9.186, 6.891, 11.502], [0.477, 4.774, 13.283], [9.51, 7.427, 9.983], [8.092, 8.083, 7.633], [0.302, 2.909, 8.989], [9.06, 8.047, 12.566], [3.524, 4.917, 7.658], [3.116, 3.634, 6.714], [9.808, 4.767, 14.436], [4.098, 6.416, 5.166], [3.527, 3.626, 11.435], [0.769, 2.7, 5.737], [5.862, 5.758, 15.55], [2.774, 8.664, 6.136], [2.64, 6.227, 7.299], [7.598, 1.553, 9.632], [5.498, 5.743, 5.799], [1.003, 4.096, 9.924], [1.29, 6.825, 5.211], [4.812, 10.078, 5.73], [5.049, 10.162, 10.381], [2.487, 4.566, 10.49], [10.085, 5.635, 12.106], [2.839, 1.061, 10.389], [6.309, 0.128, 5.925], [5.06, 5.32, 7.305], [4.07, 7.147, 13.153], [2.386, 5.977, 11.266], [3.421, 4.669, 9.205], [6.863, 2.955, 7.368], [2.055, 2.389, 6.693], [5.008, 1.815, 8.892], [1.636, 7.993, 12.8], [10.346, 6.828, 7.552], [1.585, 2.335, 8.252], [8.13, 5.674, 8.646], [2.633, 8.878, 15.205], [8.646, 2.211, 10.663], [2.783, 1.995, 14.592], [6.619, 6.899, 5.742], [1.349, 8.793, 14.172], [8.48, 3.841, 10.545], [6.482, 10.125, 12.665], [3.594, 10.123, 8.166], [2.75, 7.057, 5.905], [5.991, 4.327, 10.138], [7.72, 6.064, 11.273], [10.128, 1.894, 10.07], [6.418, 1.572, 5.165], [9.166, 7.465, 5.311], [0.432, 7.85, 15.21], [3.431, 10.082, 6.559], [10.021, 4.987, 5.8], [7.791, 7.989, 6.025], [2.642, 0.963, 6.195], [6.151, 4.342, 5.191], [6.517, 0.387, 7.51], [5.217, 3.524, 11.43], [7.144, 5.675, 14.557], [2.62, 6.667, 12.741], [4.036, 0.565, 9.437], [9.66, 3.036, 7.72], [7.468, 5.014, 10.004], [9.029, 7.041, 8.472], [10.364, 6.546, 5.941], [6.956, 3.012, 5.735], [6.589, 1.735, 8.395], [8.534, 3.008, 5.338], [9.867, 3.431, 6.146], [0.874, 3.324, 12.739], [5.288, 0.347, 11.837], [7.341, 9.453, 5.472], [5.962, 7.493, 23.828], [8.354, 9.242, 21.821], [3.154, 0.492, 23.776], [5.153, 0.83, 17.76], [5.633, 2.243, 22.018], [9.771, 0.489, 22.307], [5.961, 0.493, 23.829], [3.104, 9.244, 21.819], [3.475, 3.463, 15.64], [4.775, 2.333, 19.138], [7.198, 0.929, 18.363], [2.849, 1.851, 19.695], [5.457, 4.086, 18.508], [7.105, 9.242, 23.406], [4.268, 7.437, 20.113], [8.479, 5.777, 19.606], [4.52, 7.493, 22.302], [8.805, 9.167, 18.06], [0.5, 4.206, 18.136], [0.829, 9.431, 17.516], [2.004, 3.813, 19.472], [5.633, 5.742, 22.016], [3.104, 2.244, 21.82], [0.712, 0.489, 23.832], [3.104, 5.746, 21.82], [6.431, 5.348, 17.042], [8.402, 3.994, 23.781], [2.895, 5.799, 19.678], [1.857, 5.74, 23.407], [5.961, 3.994, 23.83], [0.382, 9.241, 22.019], [0.815, 10.292, 13.817], [7.107, 5.742, 23.407], [1.857, 2.24, 23.407], [9.413, 5.557, 17.823], [7.106, 2.242, 23.407], [0.712, 3.991, 23.835], [3.152, 3.992, 23.775], [3.108, 0.815, 17.848], [1.671, 0.146, 19.88], [8.354, 2.244, 21.822], [3.299, 9.222, 19.596], [4.409, 4.483, 20.222], [3.154, 7.493, 23.778], [9.769, 7.49, 22.307], [4.521, 3.994, 22.303], [1.702, 7.914, 19.645], [9.797, 4.173, 20.073], [4.261, 0.371, 20.28], [0.123, 9.264, 19.415], [0.382, 5.74, 22.02], [5.961, 0.109, 16.065], [1.777, 3.484, 16.662], [9.503, 7.598, 20.167], [0.381, 2.241, 22.022], [1.782, 7.836, 16.913], [4.506, 5.056, 15.087], [4.956, 2.816, 16.771], [0.713, 7.49, 23.832], [1.858, 9.239, 23.406], [9.77, 3.99, 22.308], [7.949, 8.842, 15.225], [8.403, 7.493, 23.781], [8.403, 0.491, 23.779], [6.961, 7.112, 19.191], [5.342, 7.333, 17.995], [4.521, 0.494, 22.304], [7.934, 10.29, 16.607], [5.632, 9.243, 22.016], [5.574, 7.353, 15.954], [8.354, 5.744, 21.822], [7.246, 4.111, 19.359], [1.841, 5.577, 13.749], [3.516, 8.316, 17.68], [5.927, 4.119, 12.719], [8.003, 4.272, 13.002], [1.581, 6.031, 17.859], [0.99, 1.138, 16.215], [5.518, 1.938, 11.547], [5.521, 9.351, 18.59], [3.995, 0.166, 12.821], [2.248, 1.535, 12.436], [8.739, 10.185, 13.345], [10.207, 2.367, 17.944], [8.908, 6.725, 15.727], [8.5, 1.946, 12.233], [9.191, 0.818, 15.547], [4.964, 9.006, 14.288], [4.163, 5.671, 18.091], [9.429, 0.271, 20.184], [7.454, 9.271, 19.771], [8.619, 2.259, 19.486]]}, "structure_after_r2SCAN": {"cell_angstrom": [10.5, 10.5, 29.0], "elements": "Si Si O O Si O Si O O O O O Si O O O Si O O O O Si O O Si O O O O O Si O O O O O O Si O O Si O O O Si O O O O O O Si O Si O O O Si O Si Si O Si Si Si Si Si O Si O Si O O O O Hf O Hf O O Hf O O Hf Hf Hf O Hf Hf O Hf O O O O O O O O Hf Hf O O O Hf Hf O Hf O O O O O Hf O O Hf Hf O O O Hf O O O O O Hf O O O Hf Hf O O O O Hf Hf Hf O O O O O O O Y O La O O O Y La O La O O La O O Y Y", "tags": "11101100101010010100111100111001100011101110011100100000011110100000011022212222111112112111122221212221221222112112221111211121112221221121212111111111111111111111", "positions_angstrom": [[9.13, 6.952, 11.474], [0.422, 4.924, 13.238], [9.478, 7.493, 9.967], [8.092, 8.083, 7.633], [0.302, 2.924, 8.976], [8.973, 8.069, 12.576], [3.524, 4.917, 7.658], [3.116, 3.634, 6.714], [9.744, 4.963, 14.383], [4.098, 6.416, 5.166], [3.486, 3.713, 11.451], [0.769, 2.7, 5.737], [5.745, 5.923, 15.397], [2.774, 8.664, 6.136], [2.64, 6.227, 7.299], [7.604, 1.565, 9.624], [5.498, 5.743, 5.799], [0.98, 4.126, 9.9], [1.29, 6.825, 5.211], [4.812, 10.078, 5.73], [5.024, 10.235, 10.347], [2.454, 4.619, 10.468], [10.064, 5.714, 12.017], [2.815, 1.144, 10.32], [6.309, 0.128, 5.925], [5.06, 5.32, 7.305], [4.003, 7.321, 13.018], [2.348, 6.058, 11.173], [3.405, 4.652, 9.195], [6.863, 2.955, 7.368], [2.055, 2.389, 6.693], [4.995, 1.845, 8.828], [1.557, 8.123, 12.598], [10.346, 6.828, 7.552], [1.585, 2.335, 8.252], [8.13, 5.674, 8.646], [2.528, 9.053, 14.986], [8.627, 2.274, 10.648], [2.671, 2.129, 14.488], [6.619, 6.899, 5.742], [1.267, 8.972, 13.938], [8.418, 3.888, 10.534], [6.439, 10.261, 12.583], [3.594, 10.123, 8.166], [2.75, 7.057, 5.905], [5.933, 4.424, 10.115], [7.674, 6.122, 11.247], [10.12, 1.942, 10.085], [6.418, 1.572, 5.165], [9.166, 7.465, 5.311], [0.272, 8.131, 14.977], [3.431, 10.082, 6.559], [10.021, 4.987, 5.8], [7.791, 7.989, 6.025], [2.642, 0.963, 6.195], [6.151, 4.342, 5.191], [6.517, 0.387, 7.51], [5.174, 3.623, 11.403], [7.046, 5.84, 14.424], [2.565, 6.811, 12.615], [4.014, 0.618, 9.395], [9.66, 3.036, 7.72], [7.42, 5.068, 9.994], [9.029, 7.041, 8.472], [10.364, 6.546, 5.941], [6.956, 3.012, 5.735], [6.589, 1.735, 8.395], [8.534, 3.008, 5.338], [9.867, 3.431, 6.146], [0.818, 3.458, 12.744], [5.248, 0.486, 11.767], [7.341, 9.453, 5.472], [5.749, 7.758, 23.608], [8.141, 9.507, 21.601], [2.941, 0.757, 23.556], [4.962, 1.074, 17.582], [5.42, 2.508, 21.797], [9.558, 0.754, 22.086], [5.748, 0.758, 23.608], [2.892, 9.508, 21.599], [3.323, 3.676, 15.439], [4.528, 2.592, 18.94], [7.008, 1.182, 18.179], [2.635, 2.124, 19.49], [5.267, 4.326, 18.333], [6.893, 9.507, 23.186], [4.073, 7.699, 19.899], [8.284, 6.02, 19.388], [4.307, 7.757, 22.081], [8.625, 9.419, 17.849], [0.317, 4.456, 17.912], [0.674, 9.65, 17.317], [1.79, 4.083, 19.273], [5.42, 6.007, 21.796], [2.891, 2.508, 21.599], [0.499, 0.754, 23.612], [2.891, 6.01, 21.599], [6.288, 5.5, 16.882], [8.189, 4.258, 23.56], [2.687, 6.07, 19.466], [1.644, 6.004, 23.186], [5.748, 4.258, 23.61], [0.169, 9.506, 21.798], [0.752, 10.471, 13.548], [6.894, 6.006, 23.186], [1.644, 2.505, 23.186], [9.224, 5.808, 17.616], [6.893, 2.506, 23.187], [0.499, 4.255, 23.614], [2.94, 4.257, 23.554], [2.915, 1.01, 17.664], [1.461, 0.407, 19.672], [8.141, 2.508, 21.602], [3.084, 9.495, 19.372], [4.195, 4.738, 20.024], [2.941, 7.758, 23.557], [9.557, 7.755, 22.086], [4.308, 4.258, 22.082], [1.508, 8.157, 19.46], [9.611, 4.432, 19.856], [4.067, 0.627, 20.062], [-0.072, 9.506, 19.209], [0.169, 6.005, 21.8], [5.782, 0.376, 15.889], [1.645, 3.704, 16.491], [9.3, 7.854, 19.954], [0.168, 2.506, 21.801], [1.624, 8.07, 16.68], [4.391, 5.25, 14.906], [4.784, 3.047, 16.595], [0.501, 7.755, 23.611], [1.646, 9.504, 23.185], [9.557, 4.255, 22.087], [7.72, 9.083, 15.073], [8.19, 7.758, 23.561], [8.19, 0.756, 23.559], [6.781, 7.363, 18.994], [5.149, 7.58, 17.834], [4.308, 0.759, 22.083], [7.748, 10.554, 16.428], [5.419, 9.508, 21.796], [5.464, 7.517, 15.81], [8.141, 6.009, 21.601], [7.047, 4.346, 19.209], [1.785, 5.753, 13.673], [3.334, 8.548, 17.475], [5.892, 4.171, 12.706], [7.959, 4.338, 12.985], [1.39, 6.286, 17.643], [0.866, 1.37, 16.04], [5.516, 2.05, 11.432], [5.34, 9.597, 18.39], [3.956, 0.351, 12.746], [2.155, 1.619, 12.346], [8.687, 10.291, 13.223], [10.028, 2.616, 17.73], [8.747, 6.988, 15.532], [8.472, 2.025, 12.217], [9.058, 0.997, 15.355], [4.922, 9.169, 14.169], [3.981, 5.913, 17.899], [9.226, 0.525, 19.965], [7.263, 9.535, 19.562], [8.437, 2.518, 19.276]]}, "run_times": ["melt and quench of 2 cells with the learned potential PET-MAD, 64 runs (164 atoms): 2,555 to 6,030 s each on 4 vCPUs (AMD EPYC, Intel Xeon).", "r²SCAN relaxation, 128 runs (164 atoms): 91 to 1,056 s each on 16 vCPUs (AMD EPYC, Intel Xeon).", "HSE06 single point, 4 runs (164 atoms): 394 to 1,043 s each on 16 vCPUs (AMD EPYC, Intel Xeon)."]}